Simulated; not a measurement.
{"formula": "RbFeInF6", "space_group": "C2", "property": "magnetic ground state among collinear orders", "method": {"name": "r²SCAN+U (U = 2.5 eV on Fe)", "program": "dft", "known_error": "On oxides and halides with a U in our tests, it told rightly whether a magnet has a net moment or is an antiferromagnet in 158 of 184, missed measured ordered moments by 0.3 μB on average, and gave an order to 10 of 11 that really have none. Its competing phases and elements may have used any of our builds. Put on one zero, their energies agreed within 0.13 meV per atom in nine of ten, but about one magnetic run in fifty ended in another state."}, "notes": ["The moments are spins alone, and a site's is that within a sphere whose radius is about 0.4 of its atom's shortest bond.", "The crystal's structure is within 0.1 Å of space group P312.", "In our tests on five chlorides and bromides, the gap in r²SCAN with a U was up to 1.5 eV too narrow. We have tested no fluoride, whose gap may be several eV too narrow.", "With a U, an order of the d orbitals can distort a crystal far more than it really does."], "caution": "Some of these results are doubtful; see the notes after them.", "values": {"magnetic_order": "ferromagnetic", "kind_of_order_is_decided_in_this_method": false, "net_moment_μB_per_formula_unit": 4.0, "magnetisation_T": 0.29, "site_moments_μB": {"Fe": 3.5}}, "structure": {"cell": {"a": 5.596, "b": 9.782, "c": 5.957, "beta": 90.05}, "sites": [["Rb", "2a", 0, 0, 0], ["Fe", "2b", 0, 0.6662, 0.5], ["In", "2b", 0, 0.333, 0.5], ["F", "4c", 0.1178, 0.5008, 0.6875], ["F", "4c", 0.1845, 0.8121, 0.6843], ["F", "4c", 0.187, 0.1929, 0.6944]], "relaxed_in": "r²SCAN+U (U = 2.5 eV on Fe)", "starting_structure": "a calculated one from the Alexandria database"}, "ground_state": {"method": "r²SCAN+U", "program": "dft", "energy_above_hull_meV_per_atom": 36}, "notes_on_the_results": {"notes": ["The lowest orders that were compared lie within 1 meV per magnetic atom of each other, so in this method the crystal would order only below about 10 K, if at all, unless other pairs of spins couple more strongly.", "The crystal's relaxation began in space group P312 with 9 atoms in the primitive cell, and didn't keep that symmetry.", "The magnetic order is undecided, since the lowest states are too close to rank with confidence. One of them has opposed spins and no net moment, and the values are for another.", "This is the lowest state found from seven collinear starts. With the full k-points, and relaxed only where that promised a gain, the best other state, in which the share of Fe–Fe pairs that are opposed is all at 5.60 Å, half at 5.63 Å and all at 5.96 Å, lies within 0.1 meV per Fe of it. The gap depends on the order: in r²SCAN+U and on the same k-points, another state, with opposed spins and no net moment, has a gap that is 0.07 eV wider.", "The electrons with a U may settle in several states, and this is the lowest that a search found in this cell. The orbitals with a U have less symmetry than the starting structure, and the atoms were free to follow. A run that starts from free atoms' orbitals, with high parallel spins, ends instead in another insulating state. That lies 2 meV per atom above the lowest state that a search of the orbitals finds, with both on a starting guess that a learned potential had relaxed and DFT hadn't."]}}